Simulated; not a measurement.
{"formula": "Ca5Ga2As6", "space_group": "Pbam", "property": "point defect", "of": {"defect": "As vacancy", "site": ["As", "4h", 0.019, 0.407, 0.5]}, "method": {"name": "DD-RSH-CAM supercell at one k-point, with the atoms held where r²SCAN left them after a search in PBEsol, and corrected for its size", "program": "VASP 6.6.1, with our DFT code for the band gap and the permittivities, and pydefect 0.10.1 for the correction"}, "notes": ["Charges from +3 to −1 were calculated, in a supercell of 78 atoms whose images lie 11.4 Å apart. There, at one mean-value k-point, away from Γ, VASP relaxed 16 defect structures with PBEsol, and then, with r²SCAN, the best at each charge that the defect held. A relaxation stops, often at its first step in the second functional, once it is predicted to gain under 4 meV more in the first or 8 meV in the second, and that gain is counted. One that runs out of steps may have up to 50 meV left. The size correction (after Kumagai and Oba) uses a static permittivity of 15.6 to 19.2 by axis, from our DFT code's perturbation theory with r²SCAN. That functional gives this crystal a direct gap of only 0.39 eV, so the permittivity is a rough one, from a coarse k-mesh that avoids the points of high symmetry. Of three sites it is on the one that is lowest at a charge of +1, by 0.88 and 0.89 eV in PBEsol. Its other charges were started only there, and on another site its levels may differ.", "VASP then ran DD-RSH-CAM on four of the defect's structures and on the perfect cell, with the atoms held. Those are the states that were stable in r²SCAN or might become so, and the hybrid hasn't tested any other charge. The valence-band top is the perfect cell's highest level, moved by r²SCAN's step from its k-point to the true top, and the gap of 0.8 eV is DD-RSH-CAM's by our DFT code. DD-RSH-CAM's share of exact exchange falls from 100% at short range to 10% at long range, which is the inverse of the crystal's electronic permittivity, and is half way between at 0.4 Å."], "caution": "Some of these results are doubtful; see the notes after them.", "values": {"host_band_gap_eV": 0.76, "stable_charges": [1, 0, -1], "transition_levels": [{"charges": "+1/0", "above_valence_band_eV": 0.48, "below_conduction_band_eV": 0.28}, {"charges": "0/-1", "above_valence_band_eV": 0.52, "below_conduction_band_eV": 0.24}]}, "structure": {"cell": {"a": 11.38, "b": 13.171, "c": 4.144}, "sites": [["Ca", "2a", 0, 0, 0], ["Ca", "4g", 0.0888, 0.2518, 0], ["Ca", "4g", 0.175, 0.5145, 0], ["Ga", "4h", 0.1723, 0.7121, 0.5], ["As", "4g", 0.1613, 0.8185, 0], ["As", "4h", 0.019, 0.407, 0.5], ["As", "4h", 0.1561, 0.0976, 0.5]], "relaxed_in": "r²SCAN", "starting_structure": "a measured one from the Crystallography Open Database"}, "ground_state": {"method": "r²SCAN", "program": "our DFT code", "energy_above_hull_meV_per_atom": 0, "magnetic_order": "none"}, "notes_on_the_results": {"notes": ["Those differ slightly, which adds to the error of any difference between the runs, and can by itself fail a check.", "As the Fermi level rises through the gap, the defect's charge goes from +1 to 0, then −1. (+1/0) lies 0.48 eV above the valence-band top and 0.28 eV below the conduction-band bottom. (0/−1) lies 0.52 eV above the valence-band top and 0.24 eV below the conduction-band bottom.", "Counting from the valence-band top, the study from r²SCAN's energies, in HSE06's gap of 0.7 eV, has (+1/0) at 0.34 eV; (0/−1) at 0.40 eV. That puts (+1/0) 0.36 eV and (0/−1) 0.31 eV below HSE06's conduction-band bottom.", "At a charge of +1, its nearest As (at first 2.49 Å away) moves about 0.25 Å inwards, its nearest Ga (at first 2.68 Å away) moves about 0.45 Å outwards, and its 2 nearest Ca (at first 3.02 Å away) move about 0.1 Å outwards. At a charge of 0, with one unpaired electron and 36% of the atoms' spin on one Ga, its nearest As (at first 2.49 Å away) moves about 0.2 Å inwards, its nearest Ga (at first 2.68 Å away) moves by under 0.05 Å on average, and its 2 nearest Ca (at first 3.02 Å away) move about 0.05 Å outwards. At a charge of −1, its nearest As (at first 2.49 Å away) moves about 0.15 Å inwards, its nearest Ga (at first 2.68 Å away) moves about 0.35 Å inwards, and its 2 nearest Ca (at first 3.02 Å away) move about 0.05 Å inwards.", "Not every starting structure settled in the search for a distortion that traps an electron at a charge of +1, so a lower state at a charge of 0 may have been missed.", "The charge 0 is stable by only 0.02 eV, which is within this method's error, so it may not be stable at all.", "The remaining notes are on the crystal's structure and ground state.", "In r²SCAN, a gap as narrow as this crystal's is often half the real one, or less."], "on_the_method": {"known_error": "This sort of defect wasn't checked systematically, but donors' levels deeper than 0.1 eV were 0.4 eV from measured ones on average, and anion vacancies' 0.2 eV."}}, "run_times": {"this_property": ["Our DFT code, r²SCAN DFPT permittivity and Born charges with their ground state (26 atoms, 72 k-points, further k-points of its own for the field's response): 3.0 min on 16 vCPUs (Intel Xeon 6975P-C).", "Our DFT code, RPA@r²SCAN dielectric matrix at one q-point with its ground state (26 atoms, 2 k-points, 2,591 empty bands, 100 eV screening cutoff): 4.2 min on 16 vCPUs (AMD EPYC).", "Our DFT code, DD-RSH-CAM single point (26 atoms, 24 k-points): 5.9 min on 32 vCPUs (AMD EPYC).", "Our DFT code, DD-RSH-CAM's screened stand-in single point with band energies (26 atoms, 24 k-points, bands at 2 k-points): 7.1 min on 32 vCPUs (AMD EPYC).", "Our DFT code, r²SCAN single point (26 atoms, 20 k-points): 24 s on 4 vCPUs (AMD EPYC).", "Our DFT code, HSE06 single point with band energies (26 atoms, 24 k-points, bands at 2 k-points): 5.7 min on 32 vCPUs (AMD EPYC).", "Our DFT code, r²SCAN single point with band energies (26 atoms, 32 k-points, bands at 4 k-points): 29 s on 4 vCPUs (AMD EPYC).", "Our DFT code, r²SCAN DFPT permittivity and Born charges with their ground state (26 atoms, 12 k-points): 6.8 min on 16 vCPUs (AMD EPYC).", "Our DFT code, r²SCAN DFPT Γ-point phonons with their ground state (26 atoms, 12 k-points): 34 min on 16 vCPUs (AMD EPYC).", "pydefect, finite-size charge corrections, 20 runs: 2 to 3 s each on 4 vCPUs (AMD EPYC), summing to 57 s.", "Its runs, timed or not, include those on the perfect crystal, and the semilocal search for the defect's structures."]}}